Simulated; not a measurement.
{"formula": "CaLa2Cu2O7", "space_group": "I4/mmm", "property": "magnetic ordering temperature, exchange couplings and magnons", "method": {"name": "r²SCAN linear response, with a classical Monte Carlo", "program": "The DFT code and UppASD 6.0.2", "known_error": "On insulators it came within a fifth of the measured ordering temperature for 10 of 16 in our first test, but within a quarter for only 3 of 11 in a second, where it gave 0.5 to 5 times the measured one."}, "notes": ["The spins are turned slightly, with all the electrons free to relax, and the energy is mapped on E = −Σ J e·e over pairs of unit vectors, so a positive J favours parallel spins.", "The response is on a k-mesh of 100 points, with 252 empty bands and a smearing of 0.05 eV.", "The Curie–Weiss temperature is much rougher than an ordering temperature, and can have the wrong sign where couplings compete.", "A coupling's neighbours are the number of such pairs that an atom of its first site has, on average.", "With the same couplings, quantum spins S would have mean-field and Curie–Weiss temperatures (S + 1)/S times as large as these classical ones.", "On Cu, r²SCAN's magnons are probably too high, as Sr₂CuO₂Cl₂'s are by over half.", "The remaining notes are on the crystal's structure and ground state.", "r²SCAN can choose the wrong magnetic order, or give one to a crystal that really has none."], "caution": "Some of these results are doubtful; see the notes after them.", "structure": {"cell": {"a": 3.813, "c": 20.207}, "sites": [["Ca", "2a", 0, 0, 0], ["La", "4e", 0, 0, 0.1781], ["Cu", "4e", 0, 0, 0.4063], ["O", "2b", 0, 0, 0.5], ["O", "4e", 0, 0, 0.2977], ["O", "8g", 0, 0.5, 0.0979]], "relaxed_in": "r²SCAN", "starting_structure": "a calculated one from the Alexandria database"}, "values": {"neel_temperature_K": 481, "mean_field_temperature_K": 926, "curie_weiss_temperature_K": -873, "model_keeps_the_order": true, "magnon_bandwidth_meV": 569, "fastest_magnon_speed_km_per_s": 210, "mean_spins_with_what_they_induce_μB": {"Cu": 0.85}, "chief_couplings": [{"pair": "Cu–Cu", "distance_Å": 3.79, "neighbours": 1, "spins": "opposed", "J_meV": -86.2}, {"pair": "Cu–Cu", "distance_Å": 3.81, "neighbours": 4, "spins": "opposed", "J_meV": -33.5}, {"pair": "Cu–Cu", "distance_Å": 6.59, "neighbours": 4, "spins": "opposed", "J_meV": -1.0}, {"pair": "Cu–Cu", "distance_Å": 6.87, "neighbours": 4, "spins": "half opposed", "J_meV": 0.08}, {"pair": "Cu–Cu", "distance_Å": 7.63, "neighbours": 4, "spins": "parallel", "J_meV": 1.5}, {"pair": "Cu–Cu", "distance_Å": 8.52, "neighbours": 4, "spins": "opposed", "J_meV": -1.3}, {"pair": "Cu–Cu", "distance_Å": 8.52, "neighbours": 8, "spins": "opposed", "J_meV": -0.5}]}, "ground_state": {"method": "r²SCAN", "program": "dft", "energy_above_hull_meV_per_atom": 70, "magnetic_order": "antiferromagnetic"}, "notes_on_the_results": {"notes": ["With all its spins parallel, the crystal lies 59 meV per spin above this order in r²SCAN, which is far less than in the model. So its spins don't follow the model, and none of these values can be relied on.", "In this calculation it is an insulator, with a gap of 0.36 eV. That is judged on a k-mesh, between whose points so narrow a gap may close.", "All of one atom's couplings add up to: Cu +239 meV. In such a sum each counts as positive where it favours this order. The model fades them out between 7 and 14 Å, and each sum is of the faded ones, though the chief couplings are given whole. In the model, parallel spins lie 233 meV per spin above this order, with the structure held.", "In the model this order is stable against every small turn, so no spiral, canting or other order lies lower.", "In one direction its order has next to no stiffness, since its layers or chains are hardly coupled or since couplings cancel, and a lone layer or chain of such spins never quite orders. So the Monte Carlo's figure is only an estimate: the temperature at which the order spreads across the finite sample that was simulated, or across one of its layers. Whether and where the real crystal orders would depend on its anisotropy and on quantum fluctuations, which are left out.", "The magnons are from linear spin-wave theory without anisotropy. The long waves' speed in the slowest direction couldn't be settled. The highest magnons lie above this calculation's gap of about 0.36 eV, though the theory assumes that they lie far below the electrons' own excitations. So their bandwidth may be far too high.", "The remaining notes are on the crystal's structure and ground state.", "Without a U, the gap in r²SCAN of a compound with moments on an open d shell can be several times too narrow."]}, "run_times": {"this_property": ["r²SCAN single point (24 atoms, 75 k-points, spin-polarised, light settings): 12 s on 16 vCPUs (AMD EPYC).", "r²SCAN single point with exchange couplings (24 atoms, 100 k-points, spin-polarised): 7.4 min on 16 vCPUs (AMD EPYC).", "UppASD, classical Heisenberg Monte Carlo temperature scan with the model's ground state and spin waves (4 spins and 290 couplings per cell, supercells of some thousands of spins): 33 s on 16 vCPUs (Intel Xeon).", "Together these used 2.2 vCPU-hours."]}}